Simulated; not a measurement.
{"formula": "Ag2CuFeF7", "space_group": "C2/c", "property": "altermagnetism and spin splitting", "method": {"name": "r²SCAN+U (U = 3 eV on Cu and 2.5 eV on Fe)", "program": "dft", "known_error": "Its classing of a given order agreed with a second analysis for all 137 antiferromagnets in our tests, and r²SCAN overstated the largest splitting by 40% in the one metal that we set against photoemission (Yang et al., arXiv:2405.12575)."}, "notes": ["In the calculated order, spins are opposed in all of the Cu–Fe pairs at 3.67 Å and in none at 3.77 Å. The real crystal's pattern can be another.", "The remaining notes are on the crystal's structure and ground state.", "In our tests on five chlorides and bromides, the gap in r²SCAN with a U was up to 1.5 eV too narrow. We have tested no fluoride, whose gap may be several eV too narrow.", "r²SCAN+U can choose the wrong magnetic order, or give one to a crystal that really has none.", "Where Cu is beyond divalent, the gap and the moments can be false: r²SCAN with a U gave both to LaCuO₃, whose films are paramagnetic metals (Wang et al., arXiv:2504.07369, 2025).", "With a U, an order of the d orbitals can distort a crystal far more than it really does."], "values": {"is_altermagnet": true, "largest_spin_moment_within_a_sphere_μB": 4.04, "wave_type": "d", "mean_splitting_in_the_top_1_eV_of_filled_states_eV": 0.008, "mean_splitting_in_the_bottom_1_eV_of_empty_states_eV": 0.01, "largest_splitting_in_those_filled_states_eV": 0.052, "is_clearly_below_other_sorts_of_order": true, "best_other_order_less_best_altermagnet_meV_per_magnetic_atom": 0.5}, "structure": {"cell": {"a": 12.622, "b": 7.488, "c": 7.543, "beta": 124.56}, "sites": [["Ag", "4a", 0, 0, 0], ["Ag", "4c", 0.25, 0.25, 0], ["Cu", "4d", 0.25, 0.25, 0.5], ["Fe", "4b", 0, 0.5, 0], ["F", "4e", 0, 0.5705, 0.25], ["F", "8f", 0.1167, 0.3083, 0.1528], ["F", "8f", 0.1411, 0.3363, 0.5957], ["F", "8f", 0.1577, 0.0316, 0.4231]], "relaxed_in": "r²SCAN+U (U = 3 eV on Cu and 2.5 eV on Fe)", "starting_structure": "a guess, made by putting other elements into another crystal's structure, and relaxing or resizing it with learned potentials"}, "ground_state": {"method": "r²SCAN+U", "program": "dft", "energy_above_hull_meV_per_atom": 7, "magnetic_order": "antiferromagnetic"}, "notes_on_the_results": {"notes": ["It is an altermagnet, of d-wave type. No translation or inversion takes one spin's atoms to the other's, but a twofold rotation does. So the two spins' bands are split, with a sign that changes across two surfaces through Γ. Of the orders that were searched, the best that isn't an altermagnet lies 0.5 meV per Cu or Fe atom higher. That compares the best order of each sort on the structure and k-points of the search's rougher runs, and so leaves out what each gains by relaxing. An order that alternates from cell to cell is no altermagnet. For each of the 5 distinct ways to double the cell, the one that is most like this order was also run, with no atom moved from this order's own relaxed structure. The lowest of those, which alternates across the (110) planes, lies 4.8 meV per Cu or Fe atom higher. The energy that is given for the best other order counts the lowest of the doubled cells too.", "The splittings leave out spin–orbit coupling, and are between each band and the same band of the other spin at its k-point. A mean splitting is over a mesh of 251 k-points that is skewed to keep off the planes where symmetry allows no splitting. The largest splitting found in the top 1 eV of the filled states is 0.052 eV, between −0.35 and −0.30 eV from the valence top, at the zone-boundary point k = (0.5, 0.5, −0.5). Bands are paired in order of energy, which understates a splitting where they cross. Here k is in the reciprocal axes of the conventional cell.", "Its class and wave type belong to the distorted crystal, and can be others in space group Imma, with which the relaxation began.", "The remaining notes are on the crystal's structure and ground state.", "The crystal's relaxation began in space group Imma with 22 atoms in the primitive cell, and didn't keep that symmetry."]}, "run_times": {"this_property": ["r²SCAN+U single point with band energies (22 atoms, 5×5×5 k-mesh, bands at 125 k-points, spin-polarised): 46 s on 16 vCPUs (AMD EPYC).", "r²SCAN+U single point, 6 runs (spin-polarised): from 18 s (22 atoms, 4×4×4 k-mesh) to 54 s (44 atoms, 32 k-points) on 16 vCPUs (AMD EPYC), summing to 4.1 min.", "Together these used 78 vCPU-minutes."]}}